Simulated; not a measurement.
{"formula": "HfZrC2", "space_group": "P4/mmm", "property": "plasma frequency and Fermi velocity", "method": {"name": "r²SCAN", "program": "The DFT code and BoltzTraP2 26.3.1", "known_error": "In our tests on 28 metals, its plasma frequencies missed the measured ones by 13% in the median and were mostly too high, most of all in the magnets Fe and FeSn, at 1.7 and 2.6 times the measured."}, "notes": ["BoltzTraP2 interpolated the bands from 2250 irreducible k-points. The sums over the Fermi surface are at 300 K, without spin–orbit coupling. The plasma frequency is Drude's, unscreened. All electrons are taken to have one mean free path λ, which isn't calculated. Correlations that make electrons heavier are left out."], "structure": {"cell": {"a": 3.306, "c": 4.676}, "sites": [["Hf", "1a", 0, 0, 0], ["Zr", "1d", 0.5, 0.5, 0.5], ["C", "1b", 0, 0, 0.5], ["C", "1c", 0.5, 0.5, 0]], "relaxed_in": "r²SCAN", "starting_structure": "a calculated one from the Materials Project"}, "values": {"plasma_frequency_eV": 3.21, "rms_fermi_velocity_1e5_m_per_s": 6.45, "resistivity_times_mean_free_path_1e-16_ohm_m2": 32.4, "lowest_plasma_frequency_eV": 3.15, "highest_plasma_frequency_eV": 3.32, "resistivity_times_mean_free_path_along_best_axis_1e-16_ohm_m2": 29.1, "resistivity_times_mean_free_path_along_worst_axis_1e-16_ohm_m2": 34.3}, "ground_state": {"method": "r²SCAN", "program": "dft", "energy_above_hull_meV_per_atom": 5, "magnetic_order": "none"}, "notes_on_the_results": {"notes": ["The plasma frequency is 3.15 eV in the ab plane and 3.32 along c, with a root mean square of 3.21.", "The resistivity times λ is 34.3 × 10⁻¹⁶ Ω m² in the ab plane and 29.1 along c, with a harmonic mean of 32.4."]}, "run_times": {"this_property": ["r²SCAN single point with band energies, 7 runs (4 atoms, 864 k-points): from 6 s (bands at 320 k-points) to 16 s (bands at 2,250 k-points) on 4 vCPUs, summing to 69 s.", "BoltzTraP2, band interpolation and Boltzmann transport, 4 runs (4 atoms, 6 bands): from 10 s (144 irreducible k-points) to 49 s (2,250 irreducible k-points) on 4 vCPUs (AMD EPYC), summing to 90 s.", "Together these used 11 vCPU-minutes."]}}